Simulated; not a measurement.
{"formula": "Y2BiFeO7", "space_group": "Imma", "property": "band gap", "method": {"name": "HSE06, without phonons or spin–orbit coupling, but for the values that name the coupling", "program": "dft", "known_error": "In our tests on 44 magnetic insulators of 3d metals, HSE06 missed the measured gap, mostly an edge of absorption, by 0.7 eV on average, and was usually too wide."}, "notes": ["HSE06's band edges were sought on its k-mesh, at points where the ground state's bands lie at or near their edges, and where its own levels pointed to a narrower gap. So a place that symmetry doesn't fix is usually taken from those bands, and is only rough.", "That is with the moments along c, and is only an estimate, since a magnet's band edges may be other states in the two methods.", "Coordinates of k are in the reciprocal axes of the conventional cell.", "The remaining notes are on the crystal's structure and ground state.", "r²SCAN+U can choose the wrong magnetic order, or give one to a crystal that really has none."], "values": {"band_gap_eV": 1.93, "gap_type": "indirect", "valence_top_at": "near k = (0.48, 0.44, 0.47)", "conduction_bottom_at": "Γ", "least_direct_gap_eV": 2.35, "least_direct_gap_at": "Γ", "band_gap_with_spin_orbit_eV": 1.96, "sizes_of_the_largest_moments_within_atomic_spheres_μB": {"Fe": 4.04}}, "structure": {"cell": {"a": 7.291, "b": 7.432, "c": 10.373}, "sites": [["Y", "4a", 0, 0, 0], ["Y", "4c", 0.25, 0.25, 0.25], ["Bi", "4b", 0, 0, 0.5], ["Fe", "4d", 0.25, 0.25, 0.75], ["O", "4e", 0, 0.25, 0.1243], ["O", "4e", 0, 0.25, 0.4034], ["O", "4e", 0, 0.25, 0.8293], ["O", "16j", 0.2165, 0.0379, 0.6265]], "relaxed_in": "r²SCAN+U (U = 2.5 eV on Fe)", "starting_structure": "a guess, made by putting other elements into another crystal's structure, and relaxing or resizing it with learned potentials"}, "ground_state": {"method": "r²SCAN+U", "program": "dft", "energy_above_hull_meV_per_atom": 20, "band_gap_eV": 1.09, "band_gap_with_spin_orbit_eV": 1.12, "magnetic_order": "antiferromagnetic"}, "notes_on_the_results": {"notes": ["The gap with spin–orbit coupling is HSE06's, plus the 0.03 eV that the coupling adds to the gap in r²SCAN+U on this structure."]}, "run_times": {"this_property": ["HSE06 single point with band energies (22 atoms, 3×3×3 k-mesh, bands at 5 k-points, spin-polarised): 47 s on 16 vCPUs (AMD EPYC)."]}}